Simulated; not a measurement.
{"formula": "PbZn(SO4)2", "space_group": "R-3", "property": "refractive index and optical absorption", "method": {"name": "r²SCAN with spin–orbit coupling, by independent particles, with the shift that would give HSE06's gap without the coupling, and without excitons, local fields or phonons", "program": "dft", "known_error": "In our tests it missed 15 measured gaps of compounds of Tl, Pb or Bi by 0.4 eV on average, mostly too low, and eight refractive indices were 4% too high."}, "notes": ["Each transition is smeared by 0.1 eV, which limits how well an onset is placed.", "The remaining notes are on the crystal's structure and ground state.", "The gap in r²SCAN is typically 20 to 30% too narrow, by our tests.", "With spin–orbit coupling a gap in r²SCAN is usually too narrow, so it needn't be nearer the real one than the gap without."], "structure": {"cell": {"a": 4.81, "c": 21.465}, "sites": [["Pb", "3a", 0, 0, 0], ["Zn", "3b", 0, 0, 0.5], ["S", "6c", 0, 0, 0.2459], ["O", "6c", 0, 0, 0.3153], ["O", "18f", 0.0098, 0.2978, 0.225]], "relaxed_in": "r²SCAN", "starting_structure": "a calculated one from the Alexandria database"}, "values": {"refractive_index_at_long_wavelengths": 1.83, "electronic_permittivity": 3.37, "refractive_index_at_589_nm": 1.86, "refractive_index_at_589_nm_by_polarisation": {"across c": 1.87, "along c": 1.84}, "birefringence_at_long_wavelengths": 0.033, "birefringence_at_589_nm": 0.036, "abbe_number": 44, "onset_of_direct_absorption_at_1_per_μm_eV": 5.52, "onset_above_band_gap_eV": 0.18, "onset_of_direct_absorption_at_10_per_μm_eV": 5.62, "direct_absorption_at_589_nm_per_μm": 0, "efficiency_of_an_ideal_solar_cell_0.5_μm_thick_by_direct_absorption_percent": 0.0}, "ground_state": {"method": "r²SCAN", "program": "dft", "energy_above_hull_meV_per_atom": 15, "magnetic_order": "none"}, "notes_on_the_results": {"notes": ["Every transition is moved up by 1.14 eV, which without the coupling would make the least direct gap 6.25 eV, as in HSE06. The coupling narrows r²SCAN's least direct gap by 0.73 eV, to 4.38 eV, which the shift makes 5.52 eV. It narrows r²SCAN's band gap by 0.72 eV, and the same change turns the 6.06 eV in HSE06 into 5.34 eV.", "Up to 13 eV, the mean ε₂, smoothed by 0.1 eV, has 6 peaks, of which the lowest in energy and the most prominent are 2.1 at 5.9 eV, 3.2 at 7.1 eV, 4.0 at 9.0 eV and 4.7 at 11.2 eV.", "Without the coupling, by the same functional and shift, absorption would reach 1 per μm at 6.42 eV, which is 0.36 eV above its band gap of 6.06 eV; the index at 589 nm would be 1.84; the Abbe number would be 51.9; a film's efficiency would be 0.0%."]}, "run_times": {"this_property": ["r²SCAN single point, 2 runs (12 atoms): 6 s (81 k-points) and 13 s (256 k-points) on 4 vCPUs (Intel Xeon).", "HSE06 single point (12 atoms, 32 k-points): 10 s on 16 vCPUs (Intel Xeon).", "r²SCAN+SOC single point with band energies (12 atoms, 81 k-points, with a search for the band edges over many further k-points): 21 s on 16 vCPUs (Intel Xeon).", "r²SCAN+SOC single point with independent-particle optics (12 atoms, 81 k-points, 5,184-point k-mesh for the optics, 154 bands): 6.4 min on 16 vCPUs (Intel Xeon).", "r²SCAN single point with independent-particle optics (12 atoms, 81 k-points, 5,184-point k-mesh for the optics, 77 bands): 60 s on 16 vCPUs (Intel Xeon).", "r²SCAN single point with independent-particle optics (12 atoms, 108 k-points, 77 bands, k·p interpolation between the k-points): 42 s on 4 vCPUs (Intel Xeon).", "Together these used 2.2 vCPU-hours."]}}